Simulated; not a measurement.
{"formula": "AgHg2GaS4", "space_group": "I-42m", "property": "point defect", "of": {"defect": "N on S's site"}, "method": {"name": "HSE06 supercell at one k-point, with the atoms held where r²SCAN left them after a search in PBEsol, and corrected for its size", "program": "VASP 6.6.1, with our DFT code for the band gap and the permittivities, and pydefect 0.10.1 for the correction", "known_error": "Only two deep acceptors' levels were checked, which were 0.06 and 0.13 eV deeper than measured."}, "notes": ["Charges from +3 to −1 were calculated, in a supercell of 48 atoms whose images lie 10.8 Å apart. There, at one mean-value k-point, away from Γ, VASP relaxed 16 defect structures with PBEsol, and then, with r²SCAN, the best at each charge that the defect held. A relaxation stops, often at its first step in the second functional, once it is predicted to gain under 4 meV more in the first or 8 meV in the second, and that gain is counted. One that runs out of steps may have up to 50 meV left. The size correction (after Kumagai and Oba) uses a static permittivity of 13.5 to 19.1 by axis, from our DFT code's perturbation theory with r²SCAN. That functional gives this crystal a direct gap of only 0.53 eV, so the permittivity is a rough one, from a coarse k-mesh that avoids the points of high symmetry.", "VASP then ran HSE06 on six of the defect's structures and on the perfect cell, with the atoms held. Those are the states that were stable in r²SCAN or might become so, and the hybrid hasn't tested any other charge. The valence-band top is the perfect cell's highest level, moved by r²SCAN's step from its k-point to the true top, and the gap of 1.2 eV is HSE06's by our DFT code. These values leave out spin–orbit coupling, which hardly changes the ground state's gap.", "Only the nearest neighbours are listed, so longer bonds may be left out.", "The remaining notes are on the crystal's structure and ground state.", "r²SCAN puts Cu's and Ag's filled d levels too high, so such a compound's gap is typically 0.6 to 1.1 eV too narrow, and can close."], "caution": "Some of these results are doubtful; see the notes after them.", "structure": {"cell": {"a": 5.841, "c": 11.124}, "sites": [["Ag", "2a", 0, 0, 0], ["Hg", "4d", 0, 0.5, 0.25], ["Ga", "2b", 0, 0, 0.5], ["S", "8i", 0.2304, 0.2304, 0.3856]], "relaxed_in": "r²SCAN", "starting_structure": "a calculated one, made by putting other elements into a structure from the Materials Project or the Crystallography Open Database and relaxing it with the learned potential PET-OMat"}, "values": {"host_band_gap_eV": 1.19, "stable_charges": null, "transition_levels": [{"charges": "+2/+1", "above_valence_band_eV": null, "below_conduction_band_eV": null}, {"charges": "+1/-1", "above_valence_band_eV": null, "below_conduction_band_eV": null}]}, "ground_state": {"method": "r²SCAN", "program": "our DFT code", "energy_above_hull_meV_per_atom": 18, "magnetic_order": "none"}, "notes_on_the_results": {"notes": ["The study in r²SCAN has these doubts. The closed shell at a charge of +1 came out unstable beside a stable open one, from whose structure it wasn't started. So a lower form or spin of it may have been missed, and its energy and levels aren't settled. That charge may be the lowest in mid-gap, so the energy there isn't settled. The hybrid ran only on its structures, so a level beside a charge of +1 isn't settled here either.", "As the Fermi level rises through the gap, the defect's charge seems to go from +2 to +1, then −1. (+2/+1) isn't settled, and came out 0.34 eV above the valence-band top and 0.85 eV below the conduction-band bottom. (+1/−1) isn't settled, and came out 0.42 eV above the valence-band top and 0.77 eV below the conduction-band bottom. It takes more than one electron at once, but there the charge 0 lies 0.06 eV higher, so near that a negative U isn't shown.", "Counting from the valence-band top, the study from r²SCAN's energies, in the same gap, has (+3/+2) at 0.07 eV; (+2/0) at 0.26 eV; (0/−1) at 0.50 eV. Not all of that study's levels are settled.", "At a charge of −1, it has 1 Ga at 1.89 Å, 2 Hg at 2.19 Å and 1 Ag at 2.27 Å, where S had 1 Ga at 2.29 Å, 1 Ag at 2.56 Å and 2 Hg at 2.56 Å. At a charge of +1, it has 1 S at 1.76 Å, 1 Ga at 1.92 Å, 1 Hg at 2.20 Å and 1 Ag at 2.38 Å, where S had 1 Ga at 2.29 Å, 1 Ag at 2.56 Å and 2 Hg at 2.56 Å (of which 1 Hg is now 4.28 Å away), and lies 1.1 Å off the site, and one S atom has moved 0.9 Å towards the defect's site. At a charge of +2, with one unpaired electron and 61% of the atoms' spin on one N and one S, it has 1 S at 1.70 Å, 1 Ga at 1.95 Å, 1 Hg at 2.26 Å and 1 Ag at 2.41 Å, where S had 1 Ga at 2.29 Å, 1 Ag at 2.56 Å and 2 Hg at 2.56 Å (of which 1 Hg is now 4.33 Å away), and lies 1.2 Å off the site, and one S atom has moved 1.0 Å towards the defect's site.", "At a charge of +3, HSE06 leaves a force of 0.8 eV/Å, net of any in the perfect cell, on an atom of a localised state that misses being stable by 0.23 eV, so that state might gain up to some tenths of an eV by relaxing."]}, "run_times": {"this_property": ["Our DFT code, HSE06 single point with band energies (8 atoms, 75 k-points, bands at 1 k-point): 32 s on 16 vCPUs (AMD EPYC).", "Our DFT code, r²SCAN single point with band energies (8 atoms, 5×5×5 k-mesh, bands at 4 k-points): 8 s on 4 vCPUs (AMD EPYC).", "Our DFT code, r²SCAN DFPT permittivity and Born charges with their ground state (8 atoms, 75 k-points): 8.0 min on 4 vCPUs (AMD EPYC).", "Our DFT code, r²SCAN DFPT Γ-point phonons with their ground state (8 atoms, 75 k-points): 7.8 min on 16 vCPUs (AMD EPYC).", "pydefect, finite-size charge corrections, 26 runs: 2 to 3 s each on 4 vCPUs, summing to 55 s.", "Its runs, timed or not, include those on the perfect crystal, and the semilocal search for the defect's structures."]}}